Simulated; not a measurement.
{"material": "amorphous SiO₂/largely crystalline HfO₂ with an oxide layer of Sc, at 10.9×10¹⁴ cations/cm²", "family": "thinner and thicker dipole layers between amorphous silica and largely crystalline hafnia", "design": {"dopant": "Sc", "codopant": null, "share": 50, "cations": 12}, "added_cations_1e14_per_cm2": {"Sc": 10.88}, "method": "Learned potentials made this structure. NEP89 quenched the two films, and PET-MAD relaxed them, and then, with every mass set to 25 u, melted the middle of the stack at 5000 K, held it at 3200 K for 4.5 ps, cooled it to 1400 K in 9 ps and then to 100 K, and relaxed it. r²SCAN at 500 eV (PAW, Γ point, dipole correction) then relaxed it for up to 12 steps, towards 0.12 eV/Å. Atoms tagged 0 stayed where the potentials put them, and those tagged 2 moved as one body. The undoped stacks' and crystalline oxides' values were calculated beforehand in the DFT code, with the same PAW files. A threshold shift is the vacuum step of a blank, which is the same stack with a layer of HfO₂, less this stack's. The blank's layer has as many cations as this one. What HSE06 adds to the blank is taken from a blank with eight. No cell was tested for whether bonds still join the silica to the hafnia.", "check_against_measurements": "At this dose the method failed its check. With La, Al and Y, mean shifts from the blank were 0.37 V off, where predicting no shift gives 0.29, though the three came out in the measured order. From the stack with no layer, which wasn't the check's zero, they were 0.20 V off. The measured values were interpolated or scaled from other doses, and the other elements and quantities are unchecked at this one. Measured with Sc alone, in other stacks: −0.05 V for a whole film of its oxide, with fixed charge taken out (Adachi et al., ECS Transactions 11(4), 157, 2007).", "limits": "There is no silicon channel, gate metal or fixed charge, and the layer was put at the interface by hand. The potentials have no explicit long-range electrostatics. PET-MAD's energies favour large dipoles more than r²SCAN's do, so it probably exaggerates differences between layers. The slab's free faces can set its gap. The melt's height is fixed by an assumed volume for each oxide, which the added thickness mostly repeats.", "note": "This is one small glass. Its step scatters from glass to glass by 0.6 to 1.2 V, depending on the layer, so only the mean of many is a prediction. A state's shares are as the DFT code divides it among the atoms, and another division would give other shares.", "zero_of_the_shifts": "The blank only adds HfO₂ to HfO₂, which should shift nothing, yet its vacuum step lies 0.41 ± 0.05 V from that of the stack with no layer, for an unknown cause. So the zero of these shifts is unsure by about that much, and those from the blank were mostly more negative than the measured ones. This layer's mean shift is negative from the blank and positive from the stack with no layer, so the calculation doesn't show which way it moves a threshold.", "threshold_shift_of_all_cells_V": {"mean": -0.152, "standard_error": 0.078, "cells": 127, "mean_from_the_stack_with_no_layer": 0.263}, "r2SCAN": {"vacuum_step_hafnia_less_silica_eV": -2.56, "slab_gap_eV": 3.78, "highest_filled_state_shares": {"O": 0.94, "Si": 0.03, "Hf": 0.0, "Sc": 0.03}, "lowest_empty_state_shares": {"O": 0.4, "Si": 0.0, "Hf": 0.57, "Sc": 0.03}, "threshold_shift_V": 1.102, "largest_force_left_eV_per_angstrom": 0.077, "dopants": {"Sc": {"effective_coordination_number": 4.99, "oxygen_bond_angstrom": 2.073, "share_of_its_oxygens_on_Si": 0.32, "share_of_its_oxygens_on_Hf": 0.49}}, "Si_O_Si_bridges": 43, "oxygens_on_one_Si": 10, "O_O_bonds": 0}, "structure_from_the_learned_potentials": {"cell_angstrom": [10.5, 10.5, 30.0], "elements": "O O O O O O O O O Si O O Si Si O Si Si Si O O O O O O O Si O O O O O Si O O O O O O O O O O Si Si Si O Si O O O Si O O O Si Si O O Si Si Si O Si O Si Si O O Si O Si Si O Hf O O O O O O O Hf Hf O O O Hf Hf O Hf O O O Hf Hf O Hf O O O Hf O O O O O O Hf O O O O Hf O O Hf O Hf Hf O O O O Hf O Hf O O O O O Hf O Hf Hf O Hf Hf O Hf O Hf O O O O Sc O O O O Sc O Sc O O O O Sc Sc Sc Sc Sc O Sc O Sc O O O O O Sc Sc", "tags": "100100010010101110101101110110001101111000110010000000101110111110110000222121121221112121122211111112121211212221111122122112111222221221222122111111111111111111111111111111", "positions_angstrom": [[2.387, 2.674, 10.202], [7.977, 2.748, 7.009], [0.426, 9.484, 7.592], [7.11, 6.086, 16.733], [2.584, 2.646, 5.882], [4.185, 0.449, 6.343], [9.515, 9.741, 5.405], [1.489, 5.769, 9.913], [2.039, 4.202, 7.908], [7.746, 1.691, 8.205], [2.696, 9.716, 12.829], [6.371, 1.012, 7.748], [2.376, 1.16, 9.643], [0.568, 9.525, 5.965], [5.462, 1.632, 14.549], [5.288, 5.018, 9.874], [1.591, 5.914, 11.509], [9.56, 9.828, 8.379], [6.429, 10.328, 10.384], [1.297, 8.131, 5.468], [8.642, 6.152, 10.214], [3.81, 0.434, 9.908], [8.597, 4.931, 5.768], [8.677, 7.902, 12.198], [7.497, 2.144, 9.744], [3.276, 3.335, 11.391], [0.085, 3.268, 6.38], [7.957, 5.422, 12.582], [5.735, 6.041, 11.132], [8.351, 9.051, 7.624], [9.152, 0.88, 8.209], [5.559, 10.349, 7.001], [3.519, 2.23, 12.497], [0.064, 5.941, 12.102], [2.138, 6.81, 7.643], [1.103, 0.464, 10.402], [9.763, 9.268, 9.875], [6.778, 1.6, 12.303], [2.478, 4.642, 12.013], [9.245, 4.48, 8.352], [2.243, 1.184, 8.034], [7.773, 6.522, 7.719], [9.027, 6.417, 11.756], [3.495, 8.349, 12.273], [9.147, 3.828, 6.843], [1.614, 5.299, 5.585], [6.596, 0.823, 13.722], [8.038, 7.598, 5.382], [1.598, 0.23, 5.632], [6.657, 4.666, 8.979], [1.607, 3.85, 6.39], [4.051, 5.562, 8.902], [10.165, 6.702, 6.748], [6.602, 9.758, 5.861], [7.397, 1.037, 10.93], [1.216, 6.734, 6.308], [1.241, 0.437, 14.531], [6.586, 7.132, 13.751], [4.968, 9.789, 9.846], [2.69, 1.112, 6.465], [6.32, 5.923, 12.653], [1.598, 5.288, 16.741], [10.274, 10.27, 11.053], [4.413, 8.689, 10.94], [1.262, 9.515, 13.671], [8.066, 5.465, 8.899], [4.69, 3.75, 10.672], [2.392, 10.363, 18.752], [8.619, 6.443, 6.346], [5.19, 9.317, 8.233], [2.451, 5.576, 8.656], [8.099, 9.102, 6.012], [5.676, 3.898, 22.801], [4.206, 7.399, 24.188], [2.91, 2.152, 24.563], [4.671, 6.933, 19.33], [5.352, 9.148, 24.613], [7.249, 3.896, 18.693], [9.576, 4.864, 15.524], [8.205, 3.9, 22.611], [4.955, 0.288, 19.254], [6.792, 5.648, 23.091], [1.542, 2.152, 23.088], [1.825, 2.089, 20.84], [10.09, 6.951, 17.497], [7.419, 0.782, 18.653], [1.543, 9.15, 23.086], [2.844, 3.746, 16.959], [0.104, 2.148, 24.615], [3.302, 0.274, 20.575], [3.227, 2.995, 15.188], [2.911, 9.153, 24.56], [2.909, 5.654, 24.562], [4.206, 0.398, 24.19], [8.484, 4.073, 20.388], [4.621, 4.814, 16.879], [3.227, 3.784, 20.575], [7.074, 2.171, 20.916], [1.638, 1.936, 17.305], [7.04, 9.044, 15.947], [5.655, 8.8, 19.314], [2.956, 7.4, 22.603], [1.759, 9.18, 20.962], [5.351, 5.648, 24.613], [8.94, 0.664, 11.309], [8.16, 5.651, 24.567], [9.339, 1.864, 16.581], [3.838, 0.271, 17.404], [0.426, 3.901, 22.801], [8.006, 0.528, 14.483], [0.427, 7.401, 22.8], [0.104, 9.15, 24.613], [9.457, 7.4, 24.193], [9.484, 9.001, 20.284], [4.541, 2.162, 17.574], [5.807, 2.24, 19.306], [7.032, 9.22, 20.882], [2.989, 7.416, 20.481], [4.205, 3.898, 24.191], [8.206, 0.4, 22.609], [9.554, 2.309, 20.63], [8.162, 2.152, 24.568], [8.207, 7.399, 22.609], [0.597, 2.324, 19.191], [2.201, 5.6, 20.962], [6.793, 2.15, 23.093], [4.89, 9.035, 17.436], [4.877, 4.171, 19.538], [2.321, 7.317, 11.812], [2.956, 0.4, 22.605], [5.678, 0.4, 22.801], [9.458, 0.399, 24.192], [0.427, 0.4, 22.797], [1.541, 5.652, 23.087], [5.881, 5.542, 18.273], [5.352, 2.149, 24.618], [6.794, 9.15, 23.091], [8.539, 0.485, 20.336], [5.68, 7.399, 22.8], [9.456, 3.899, 24.195], [8.161, 9.152, 24.566], [8.337, 7.351, 20.548], [2.953, 3.9, 22.607], [0.103, 5.65, 24.616], [4.282, 8.996, 20.808], [1.708, 7.444, 18.99], [3.287, 1.255, 14.118], [7.236, 7.517, 18.832], [9.922, 3.903, 18.66], [4.15, 7.773, 13.606], [9.642, 5.842, 20.261], [0.672, 5.71, 18.625], [3.741, 10.266, 15.494], [0.633, 9.17, 19.182], [6.048, 9.792, 13.518], [4.334, 2.065, 20.768], [0.132, 9.644, 12.496], [8.928, 7.314, 15.03], [5.301, 3.58, 15.101], [8.317, 7.776, 16.914], [5.111, 8.748, 15.042], [7.958, 0.318, 16.559], [7.789, 5.511, 14.849], [2.072, 3.906, 18.947], [0.296, 6.546, 15.598], [7.167, 3.658, 15.691], [8.726, 3.701, 16.887], [5.707, 4.79, 13.617], [7.125, 5.628, 20.944], [1.08, 8.216, 14.59], [9.557, 9.676, 16.852], [10.265, 0.528, 19.045], [7.954, 8.705, 13.84], [0.347, 0.691, 16.327]]}, "structure_after_r2SCAN": {"cell_angstrom": [10.5, 10.5, 30.0], "elements": "O O O O O O O O O Si O O Si Si O Si Si Si O O O O O O O Si O O O O O Si O O O O O O O O O O Si Si Si O Si O O O Si O O O Si Si O O Si Si Si O Si O Si Si O O Si O Si Si O Hf O O O O O O O Hf Hf O O O Hf Hf O Hf O O O Hf Hf O Hf O O O Hf O O O O O O Hf O O O O Hf O O Hf O Hf Hf O O O O Hf O Hf O O O O O Hf O Hf Hf O Hf Hf O Hf O Hf O O O O Sc O O O O Sc O Sc O O O O Sc Sc Sc Sc Sc O Sc O Sc O O O O O Sc Sc", "tags": "100100010010101110101101110110001101111000110010000000101110111110110000222121121221112121122211111112121211212221111122122112111222221221222122111111111111111111111111111111", "positions_angstrom": [[2.416, 2.672, 10.2], [7.977, 2.748, 7.009], [0.426, 9.484, 7.592], [7.287, 6.044, 16.583], [2.584, 2.646, 5.882], [4.185, 0.449, 6.343], [9.515, 9.741, 5.405], [1.477, 5.706, 9.909], [2.039, 4.202, 7.908], [7.746, 1.691, 8.205], [2.797, 9.641, 12.748], [6.371, 1.012, 7.748], [2.399, 1.158, 9.636], [0.568, 9.525, 5.965], [5.642, 1.488, 14.557], [5.296, 5.026, 9.865], [1.622, 5.858, 11.493], [9.56, 9.828, 8.379], [6.452, 10.335, 10.351], [1.297, 8.131, 5.468], [8.695, 6.152, 10.181], [3.832, 0.435, 9.912], [8.597, 4.931, 5.768], [8.795, 7.888, 12.117], [7.512, 2.172, 9.734], [3.327, 3.307, 11.378], [0.085, 3.268, 6.38], [7.997, 5.419, 12.52], [5.752, 6.045, 11.124], [8.351, 9.051, 7.624], [9.152, 0.88, 8.209], [5.559, 10.349, 7.001], [3.608, 2.182, 12.457], [0.106, 5.879, 12.113], [2.138, 6.81, 7.643], [1.126, 0.475, 10.402], [9.792, 9.265, 9.872], [6.803, 1.611, 12.258], [2.53, 4.611, 12.016], [9.245, 4.48, 8.352], [2.243, 1.184, 8.034], [7.773, 6.522, 7.719], [9.092, 6.388, 11.712], [3.554, 8.268, 12.162], [9.147, 3.828, 6.843], [1.614, 5.299, 5.585], [6.714, 0.734, 13.616], [8.038, 7.598, 5.382], [1.598, 0.23, 5.632], [6.657, 4.666, 8.979], [1.607, 3.85, 6.39], [4.051, 5.562, 8.902], [10.165, 6.702, 6.748], [6.602, 9.758, 5.861], [7.425, 1.04, 10.888], [1.216, 6.734, 6.308], [1.44, 0.354, 14.515], [6.694, 7.126, 13.733], [4.991, 9.796, 9.82], [2.69, 1.112, 6.465], [6.356, 5.931, 12.636], [1.77, 5.189, 16.55], [10.303, 10.272, 11.04], [4.454, 8.64, 10.847], [1.375, 9.475, 13.605], [8.066, 5.465, 8.899], [4.727, 3.747, 10.663], [2.717, 10.278, 18.566], [8.619, 6.443, 6.346], [5.19, 9.317, 8.233], [2.451, 5.576, 8.656], [8.099, 9.102, 6.012], [6.076, 3.789, 22.64], [4.606, 7.29, 24.028], [3.311, 2.042, 24.402], [5.002, 6.816, 19.188], [5.753, 9.039, 24.453], [7.54, 3.795, 18.526], [9.753, 4.786, 15.372], [8.606, 3.791, 22.45], [5.299, 0.168, 19.118], [7.193, 5.539, 22.931], [1.942, 2.042, 22.928], [2.169, 1.972, 20.682], [10.325, 6.896, 17.342], [7.725, 0.654, 18.497], [1.943, 9.041, 22.925], [3.001, 3.675, 16.801], [0.504, 2.039, 24.454], [3.652, 0.168, 20.404], [3.427, 2.847, 15.099], [3.312, 9.044, 24.4], [3.31, 5.545, 24.401], [4.606, 0.289, 24.03], [8.791, 3.95, 20.208], [4.805, 4.698, 16.764], [3.543, 3.671, 20.411], [7.417, 2.074, 20.748], [1.822, 1.925, 17.191], [7.235, 8.975, 15.777], [5.999, 8.694, 19.18], [3.356, 7.291, 22.443], [2.117, 9.082, 20.799], [5.751, 5.538, 24.453], [8.958, 0.652, 11.287], [8.56, 5.542, 24.407], [9.526, 1.747, 16.38], [4.197, 0.115, 17.23], [0.826, 3.792, 22.641], [8.165, 0.421, 14.284], [0.827, 7.292, 22.64], [0.504, 9.041, 24.453], [9.857, 7.291, 24.033], [9.85, 8.907, 20.138], [4.891, 2.015, 17.414], [6.113, 2.126, 19.141], [7.398, 9.123, 20.74], [3.335, 7.299, 20.315], [4.605, 3.788, 24.031], [8.606, 0.291, 22.448], [9.881, 2.182, 20.468], [8.562, 2.043, 24.408], [8.608, 7.29, 22.449], [0.904, 2.247, 19.059], [2.577, 5.498, 20.839], [7.194, 2.041, 22.933], [5.194, 8.884, 17.328], [5.186, 4.055, 19.396], [2.335, 7.281, 11.736], [3.356, 0.291, 22.444], [6.078, 0.291, 22.641], [9.859, 0.289, 24.032], [0.827, 0.291, 22.637], [1.941, 5.542, 22.927], [6.126, 5.418, 18.097], [5.753, 2.04, 24.458], [7.194, 9.04, 22.93], [8.871, 0.362, 20.147], [6.08, 7.29, 22.64], [9.856, 3.79, 24.034], [8.562, 9.043, 24.406], [8.702, 7.246, 20.381], [3.354, 3.791, 22.446], [0.503, 5.541, 24.455], [4.622, 8.883, 20.656], [2.017, 7.319, 18.848], [3.451, 1.116, 14.028], [7.58, 7.436, 18.698], [10.191, 3.793, 18.494], [4.271, 7.625, 13.428], [9.985, 5.727, 20.1], [0.907, 5.637, 18.428], [3.954, 10.075, 15.365], [1.002, 9.068, 19.05], [6.168, 9.715, 13.371], [4.663, 1.955, 20.607], [0.188, 9.674, 12.5], [9.105, 7.226, 14.882], [5.483, 3.459, 15.031], [8.536, 7.728, 16.756], [5.326, 8.553, 14.84], [8.128, 0.248, 16.361], [7.952, 5.421, 14.729], [2.342, 3.857, 18.82], [0.454, 6.465, 15.413], [7.356, 3.582, 15.597], [8.974, 3.587, 16.724], [5.802, 4.774, 13.608], [7.49, 5.527, 20.796], [1.224, 8.153, 14.489], [9.695, 9.584, 16.664], [10.594, 0.424, 18.802], [8.138, 8.702, 13.748], [0.541, 0.577, 16.323]]}, "run_times": ["melt and quench of 2 cells with the learned potential PET-MAD, 64 runs (174 atoms): 2,165 to 7,647 s each on 4 vCPUs (AMD EPYC, Intel Xeon).", "r²SCAN relaxation, 128 runs (174 atoms): 92 to 1,336 s each on 16 vCPUs (AMD EPYC, Intel Xeon).", "HSE06 single point, 4 runs (174 atoms): 486 to 856 s each on 16 vCPUs (AMD EPYC, Intel Xeon)."]}